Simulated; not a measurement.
{"material": "amorphous Ta₈₈Lu₁₂ oxide", "family": "amorphous high-κ oxides", "design": {"base": "Ta", "second": "Lu", "second_percent": 12, "third": null, "third_percent": 0, "fourth": null, "fourth_percent": 0, "nitrogen": 0}, "nominal_atomic_percent": {"Lu": 3.55, "O": 70.41, "Ta": 26.04}, "method": "One cell of this glass, which learned potentials quenched from the melt and DFT then relaxed. One cell's values scatter about the glass's. Springs kept the hot anions from pairing. So fast a quench leaves more disorder than a real glass has, and the composition may really crystallise or unmix. VASP then calculated the cells in r²SCAN+rVV10 at one k-point, without spin. A cell counts as relaxed if no force is over 0.15 eV/Å. A learned potential proposes how the ions follow a strain or a field, and directions in which it slides are pinned. That can leave one cell's modulus a fifth too high. The moduli are Voigt's averages, an upper bound. Neighbours are counted within 1.32 times the cation's usual distance to its three nearest anions, and their means are over the cations. The mean bond length averages each kind of bond's median. The formation energy is from the elements' crystals and molecules, whose runs had their own cutoff and k-meshes, with no correction. The electrons' responses are plain r²SCAN's. The spectrum is of independent electrons on a finer mesh, with the empty bands raised by HSE06's shift. Tauc's line is fitted where α is 30,000 to 200,000 per cm, and no gap is given where it ends well below the cells' lowest transitions. The index is at 633 nm, from ε∞ in a finite field, with that spectrum's dispersion.", "check_against_measurements": {"summary": "Against measurements on dense films and bulk glasses of oxides and oxynitrides, this method's mean error, and its root-mean-square error in a change, were: density 1% low and 5% (45 cases); Young's modulus 18% low and 21% (29 cases); index 1% high and 3% (34 cases); dielectric constant κ 3% low and 37% (76 cases); Tauc gap 13% low and 23% (31 cases, and 1 with no value). Over amorphous materials of all sorts, they were 1% high and 2% for 50 bond lengths, and 1% high and 13% for 53 coordination numbers. No formation energy or thermal conductivity was compared.", "properties": {"density": {"bar": "met", "least_change_taken_as_resolved": "12%"}, "Young's modulus": {"bar": "missed, with an error in a change of 21% (23% among films), against a bar of 11% and 64% for predicting no change", "least_change_taken_as_resolved": "26%"}, "refractive index": {"bar": "missed, with an error in a change of 4.1% among films, against a bar of 3.5% and 19% for predicting no change", "least_change_taken_as_resolved": "7%"}, "dielectric constant κ": {"bar": "missed, with an error in a change of 37% (45% among films), against a bar of 15% and 90% for predicting no change", "least_change_taken_as_resolved": "57%"}, "Tauc gap": {"bar": "missed, with an error in a change of 23%, against a bar of 9% and 39% for predicting no change", "least_change_taken_as_resolved": "26%"}, "mean bond length": {"bar": "missed, with an error in a change of 2.7% among films, against a bar of 2% and 22% for predicting no change", "least_change_taken_as_resolved": "4%"}, "mean coordination number": {"bar": "missed, with an error in a change of 13% (15% among films), against a bar of 10% and 69% for predicting no change", "least_change_taken_as_resolved": "17%"}}}, "atoms_in_the_cell": {"Lu": 3, "O": 72, "Ta": 27}, "density_g_per_cm3": 7.852, "youngs_modulus_gpa": 92.277, "mean_coordination": 5.8, "mean_bond_length_angstrom": 2.0, "formation_energy_ev_per_atom": -3.095, "static_dielectric_constant": 21.221, "refractive_index": 2.126, "tauc_gap_ev": 4.641, "bulk_modulus_gpa": 61.652, "shear_modulus_gpa": 36.895, "electronic_dielectric_constant": 4.332, "hse06_gap_between_levels_at_gamma_ev": 4.819, "failures": [], "structure_from_the_learned_potential": {"cubic_cell_side_angstrom": 11.346, "positions_angstrom": {"Lu": [[5.549, 3.939, 11.073], [2.21, 7.922, 1.289], [1.003, 10.368, 5.922]], "O": [[4.874, 1.616, 2.054], [2.381, 2.395, 6.08], [10.712, 9.29, 1.653], [5.526, 8.498, 9.583], [8.231, 0.348, 8.072], [1.483, 9.549, 8.551], [0.071, 4.285, 9.076], [9.963, 9.851, 9.569], [10.767, 6.043, 4.98], [3.724, 8.463, 7.641], [9.878, 7.127, 10.646], [10.92, 1.751, 7.851], [0.809, 9.018, 11.04], [0.284, 6.981, 8.685], [7.058, 2.438, 10.452], [2.325, 6.202, 4.328], [0.603, 3.182, 3.423], [8.228, 7.05, 5.454], [7.606, 2.637, 7.787], [8.986, 0.987, 5.498], [3.702, 10.606, 9.231], [8.534, 9.683, 0.441], [4.898, 0.979, 7.577], [8.609, 1.27, 0.79], [8.951, 4.613, 10.17], [1.856, 10.298, 2.135], [10.107, 2.226, 10.235], [0.309, 9.228, 4.257], [8.216, 9.73, 5.789], [5.01, 2.6, 5.68], [5.888, 8.345, 4.686], [3.559, 11.274, 0.188], [9.667, 3.555, 6.069], [4.499, 10.123, 2.743], [1.091, 0.546, 10.096], [2.173, 1.705, 2.168], [4.268, 4.472, 7.105], [2.984, 6.483, 8.853], [0.862, 0.521, 4.337], [6.181, 0.295, 5.06], [5.834, 6.793, 7.15], [4.999, 4.765, 1.727], [8.13, 8.364, 7.912], [1.377, 8.006, 6.196], [10.561, 10.21, 6.936], [9.428, 10.992, 3.197], [3.229, 3.718, 3.729], [3.059, 10.675, 6.188], [4.969, 2.79, 9.175], [8.406, 4.97, 3.737], [3.323, 8.896, 11.044], [2.452, 5.725, 1.426], [5.219, 5.683, 4.19], [6.17, 11.175, 0.682], [3.964, 7.485, 2.6], [6.273, 3.478, 3.851], [5.996, 9.717, 7.0], [7.39, 4.195, 1.045], [1.133, 2.988, 11.276], [6.784, 6.892, 2.403], [11.166, 0.806, 1.623], [5.741, 8.743, 0.822], [9.395, 5.743, 7.538], [3.639, 0.966, 4.069], [5.461, 5.653, 9.934], [7.24, 1.063, 3.031], [0.621, 7.268, 2.566], [7.202, 9.824, 3.007], [10.1, 3.509, 1.34], [2.322, 2.568, 8.634], [7.212, 4.683, 6.143], [6.171, 11.132, 9.607]], "Ta": [[2.069, 2.189, 4.225], [5.642, 8.494, 2.763], [4.854, 6.961, 8.778], [3.457, 0.206, 2.086], [7.916, 11.067, 4.501], [9.245, 2.013, 7.025], [3.79, 2.641, 7.446], [5.105, 9.938, 10.856], [6.457, 1.495, 8.884], [1.82, 7.771, 7.996], [10.153, 8.872, 11.167], [0.573, 2.431, 9.479], [0.391, 2.551, 1.615], [2.042, 10.315, 10.264], [6.82, 5.051, 2.639], [5.516, 4.464, 5.598], [5.542, 1.679, 3.846], [9.054, 5.329, 5.52], [8.839, 3.043, 11.333], [0.749, 7.201, 4.366], [11.324, 10.585, 2.834], [9.053, 9.986, 7.91], [10.177, 5.696, 9.177], [7.797, 11.112, 1.484], [6.937, 8.148, 6.264], [4.324, 10.33, 7.433], [3.503, 5.448, 2.882]]}}, "structure_relaxed_by_dft": {"cubic_cell_side_angstrom": 11.154, "positions_angstrom": {"Lu": [[5.307, 3.455, 11.145], [2.212, 7.126, 0.611], [0.885, 10.436, 5.924]], "O": [[4.872, 1.855, 1.922], [2.369, 2.163, 6.095], [10.623, 9.442, 1.429], [5.303, 8.079, 9.492], [8.145, 0.264, 7.882], [1.403, 9.61, 8.409], [11.129, 4.144, 8.801], [9.754, 9.532, 9.35], [10.587, 6.197, 4.677], [3.57, 8.057, 7.434], [9.743, 6.824, 10.599], [10.919, 1.445, 7.581], [0.869, 8.625, 10.716], [0.17, 6.881, 8.53], [6.965, 2.194, 10.303], [2.36, 6.303, 4.311], [0.708, 3.458, 3.599], [7.974, 6.885, 5.185], [7.539, 2.538, 7.649], [8.997, 0.878, 5.385], [3.621, 10.185, 9.171], [8.353, 9.424, 0.411], [4.787, 0.793, 7.512], [8.619, 1.262, 0.852], [8.616, 4.484, 9.854], [1.734, 10.664, 1.507], [9.807, 2.144, 9.864], [0.5, 9.351, 4.014], [7.954, 9.469, 5.68], [5.033, 2.638, 5.801], [5.569, 8.238, 4.59], [3.688, 0.192, 0.026], [9.65, 3.48, 5.928], [4.282, 9.997, 2.575], [0.961, 0.521, 10.11], [2.271, 2.034, 2.185], [4.079, 4.463, 7.211], [2.716, 6.703, 9.326], [0.861, 0.686, 4.224], [6.133, 0.395, 5.116], [5.618, 6.421, 6.96], [4.875, 4.694, 1.785], [7.842, 8.001, 7.777], [1.233, 8.02, 6.088], [10.287, 9.621, 6.715], [9.263, 10.83, 3.06], [3.407, 3.735, 4.064], [2.993, 10.379, 5.99], [4.918, 2.591, 9.079], [8.399, 4.806, 3.55], [3.331, 8.875, 0.08], [2.116, 4.965, 1.643], [5.181, 5.682, 4.174], [6.094, 11.047, 0.675], [3.847, 7.176, 2.24], [6.195, 3.517, 3.895], [5.836, 9.438, 6.93], [7.213, 4.016, 1.044], [1.176, 3.047, 10.997], [6.7, 6.832, 2.412], [11.012, 1.377, 1.845], [5.827, 8.551, 0.799], [9.254, 5.707, 7.264], [3.663, 1.011, 3.957], [5.046, 5.266, 9.94], [7.091, 1.076, 3.0], [0.866, 7.307, 2.294], [7.016, 9.67, 2.977], [10.028, 3.773, 1.121], [2.278, 2.44, 8.576], [7.206, 4.555, 6.019], [6.202, 10.693, 9.376]], "Ta": [[2.056, 2.265, 4.249], [5.402, 8.353, 2.671], [4.579, 6.574, 8.735], [3.46, 0.441, 1.924], [7.758, 10.861, 4.435], [9.216, 1.934, 6.894], [3.771, 2.564, 7.445], [5.098, 9.741, 10.699], [6.445, 1.317, 8.684], [1.644, 7.833, 7.914], [9.997, 8.626, 10.953], [0.525, 2.302, 9.348], [0.582, 3.099, 1.664], [2.033, 10.182, 10.378], [6.724, 5.003, 2.631], [5.435, 4.556, 5.684], [5.482, 1.762, 3.865], [9.008, 5.251, 5.325], [8.675, 3.011, 11.127], [0.809, 7.351, 4.138], [0.036, 10.75, 2.627], [8.786, 9.618, 7.698], [9.924, 5.559, 8.958], [7.751, 10.888, 1.459], [6.678, 7.849, 6.118], [4.157, 10.008, 7.323], [3.413, 5.317, 2.968]]}}, "run_times": ["melt and quench on the learned potential PET-MAD-S 1.6 (with VASP's single points, to correct its pressure), 6 runs (101 to 102 atoms): 4,783 to 6,497 s each on 4 vCPUs (AMD EPYC, Intel Xeon).", "r²SCAN+rVV10 relaxation in VASP, 6 runs (101 to 102 atoms): 1,068 to 8,475 s each on 16 vCPUs (AMD EPYC, Intel Xeon).", "r²SCAN response to a field in VASP, 4 runs (101 to 102 atoms): 1,505 to 3,880 s each on 16 vCPUs (AMD EPYC).", "r²SCAN+rVV10 force constants in VASP, 4 runs (101 to 102 atoms): 693 to 1,102 s each on 16 vCPUs (AMD EPYC).", "r²SCAN+rVV10 elastic constants in VASP, 6 runs (101 to 102 atoms): 635 to 1,886 s each on 16 vCPUs (AMD EPYC).", "HSE06 levels in VASP, 4 runs (101 to 102 atoms): 362 to 549 s each on 16 vCPUs (AMD EPYC, Intel Xeon).", "r²SCAN optical spectrum in VASP, 4 runs (101 to 102 atoms): 577 to 1,068 s each on 16 vCPUs (AMD EPYC).", "r²SCAN response to a field in VASP (again, by damped steps, as the Born charges had missed their sum rule) (101 atoms): 3,949 s on 16 vCPUs (AMD EPYC)."]}